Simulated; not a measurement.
{"property": "capture of carriers at a defect's level", "host": "zinc-blende InP", "formula": "InP", "space_group": "F-43m", "defect": "Ta on a site of In", "symbol": "Ta_In", "level": "(+2/+1)", "series": ["Capture at the levels of Ta_In in zinc-blende InP", "Capture at the (+2/+1) level of Ta_In in zinc-blende InP, alone and with a neighbouring defect", "Capture at the (+2/+1) level of defects on a site of In in zinc-blende InP", "Capture at the (+2/+1) level of Ta on a cation's site, in several hosts"], "method": "Every value is calculated by DFT, and not measured, in our plane-wave PAW DFT code. Each is under its method's name: the screened hybrid HSE06; DD-r²SCAN, which is r²SCAN with a share of 1/ε∞ = 0.103 of unscreened exact exchange; the middle-range hybrid HISS; or plain r²SCAN, whose gap is too narrow. The cell has 216 sites, on r²SCAN's lattice, with one mean-value k-point and smooth cutoffs centred on 300 eV (HSE06 and HISS) and 360 eV (DD-r²SCAN and r²SCAN). Each charge's start came from a search of many sites, shapes and spins in r²SCAN and HSE06. HSE06 relaxed those starts. To find two states that a downhill path joins, one charge's structure is then given the other charge and relaxed. Each method relaxed both states at those spins, and followed each along the line through the minima, with closed shells kept unpolarised. Lower electronic states were searched for at both minima's structures, and not at the other points. The points take a looser SCF tolerance than the default, which moved a test's energy by under 0.2 meV. Where the carrier leaves its orbital on the defect, the difference of the two curves is extended as a straight line. Levels have Kumagai and Oba's correction (Phys. Rev. B 89, 195205), and count from that method's own band edges. The ions beyond the cell are added, as a second vibration that a point charge displaces, to the relaxation energies, Huang–Rhys factors, light, barriers and cross-sections. Cross-sections follow Alkauskas, Yan and Van de Walle (Phys. Rev. B 90, 075202), on each method's anharmonic curves. All take HSE06's electron–phonon coupling with the bands within 26 meV of the edge, uncorrected for the cell's charge, and a point charge's Sommerfeld factor at HSE06's harmonic mean mass. That analysis is by our own code. There is no spin–orbit coupling, dispersion term, vibrational entropy or narrowing of the gap by vibrations.", "lab_check": {"result": "This kind missed most of the marks that were set before it was compared with measurements. Only its levels passed. The figures are HSE06's, mostly for Si, Ge and GaN, and no gate oxide or silicon nitride was checked.", "levels": "Passed in HSE06 and DD-r²SCAN, and missed in the other two. 55 of 57 were found, and missed by 0.13 eV on average (10% of the gap), and by up to 0.67. DD-r²SCAN's missed by 0.13, HISS's by 0.18 and r²SCAN's by 0.28. Differences within a host missed by 0.14 eV, which is 90% of their mean size, though those over 0.2 eV had the right sign in 93% of pairs. The only three in oxides (Ga₂O₃ and ZnO) were all about 0.4 eV too shallow (34 to 71% of their depth). HSE06's gaps of GaN and AlN are 8% too narrow, and the other hybrids' 5 to 16% too wide. Oxides' gaps may be further off.", "relaxation_energies": "Missed. 20 were too large by 0.17 eV on average (53% of the measured mean), as an offset and not a factor, and the other hybrids' were larger still. In GaN about 0.07 eV of that comes from how the measured ones are defined. Changes within a host were good to 28%, and those over 0.1 eV had the right sign in 96% of pairs. Ten phonon energies were 37% too low, largely as they leave out the ions beyond the cell.", "light": "Missed. All 16 energies were too low, by 0.45 eV on average (17%; DD-r²SCAN's missed by 12% and HISS's by 11%) and by up to 1.3 in ZnO, though changes over 0.2 eV within a host all had the right sign. Ten widths in GaN were within 11% on average, but their order was unreliable.", "cross_sections": "Missed badly. 30 of 44 got a value. The 16 that release under three times their relaxation energy were off by a median factor of 10, and by up to 10⁵. The other 14 were off by a median factor of about 6,000, and by up to 10¹⁰ or more, nearly all too low, as were all 7 at attractive centres.", "barriers": "Missed. The cross-sections' own had a value for only 11, which missed by 0.02 eV on average, or as much as their size. Of the 16 classical barriers on the curves, 8 were under 0.1 eV, and the rest were 0.12 to 2.3 eV. So a high barrier or a small cross-section here doesn't show that the real capture is slow."}, "known_error": "A random sample, of 69 levels of 25 defects, was repeated in HSE06 in a cell about twice as large, at one k-point. In gaps over 2 eV the levels moved by 0.3% of the gap on average, the relaxation energies by 1.5% of their mean and the barriers by 5% of theirs. In narrower gaps those were 1.3%, 7% and 27%, the last mostly in a few cases. Cross-sections typically moved under twofold, but at worst by over 10⁵ (in Ge). By the later, fuller set of those repeats, about one in nine distances between the minima, and one in seven Huang–Rhys factors, moved by 10% or more. Searching 26 crossings in all coordinates changed their barriers by about 20% of their mean, and lowered 5 by over 0.1 eV. In a small cell, VASP's HSE06 repeated 172 sums of the two relaxation energies to 0.3% of their mean in the wider gaps, and to 0.5% in the narrower. In one more it ended in another electronic state, and was 55% higher. A barrier that rests on an extended curve is rough. Searching 47 defects again, with three times the random moves, found a state that was over 0.1 eV lower at 5 of their 154 stable charges (3%), all in oxides.", "definitions": "Q is the mass-weighted distance along the straight line from the higher charge's minimum (x = 0) to the lower's (x = 1). A charge's relaxation energy is its energy at the other's structure above its own minimum. Its phonon energy is from the cell's curvature along Q about that minimum, and its Huang–Rhys factor counts the phonons in its relaxation. A barrier on the curves is the least classical energy at which the two states meet, with the carrier at its band's edge. Tunnelling or a crossing off the line can make a real activation energy far lower, and a repulsive centre's field adds to it. Marcus's is (released − λ)²/4λ, for the mean relaxation energy λ, where the two are within twofold. A capture is inverted if it releases more than the final charge's relaxation energy. Light's energies are vertical ones, between the level and that band's edge. They're given where they lie in the gap and both charges keep the carrier on the defect, and don't show that it glows. A width is at half height, for a Gaussian. It takes one vibration along the line for all those in the cell, and so is narrower than they would give wherever soft and stiff ones both take part. A cross-section is for direct capture by many phonons alone, into one final structure, and is the coefficient over √(3kT/m), with the density-of-states mass. It leaves out capture through excited or hydrogen-like states, other vibrations, Auger capture and light, so a real one can be far larger. The carrier is taken to be in its band, though many oxides trap holes by themselves. A host's atom between the sites, with an empty site beside it, has sometimes just swung aside by about 1 Å, with its bonds whole. A small v is a vacancy.", "notes_with_values_in_HSE06_unless_they_name_another_method": ["Some of these results are doubtful; see the notes after them."], "band_gap_eV": {"HSE06": 1.35, "DD-r²SCAN": 1.48, "HISS": 1.73, "r²SCAN": 1.03}, "level_above_valence_band_eV": {"HSE06": 0.55, "DD-r²SCAN": 0.57, "HISS": 0.57, "r²SCAN": 0.4}, "distance_between_the_minima_u½Å": {"HSE06": 1.51, "DD-r²SCAN": 1.52, "HISS": 1.6, "r²SCAN": 1.45}, "longest_move_of_an_atom_Å": {"HSE06": 0.04, "DD-r²SCAN": 0.04, "HISS": 0.05, "r²SCAN": 0.04}, "part_of_each_relaxation_energy_from_ions_beyond_the_cell_eV": 0.03, "states": [{"charge": 2, "net_spin_μB": 0, "structure_in_HSE06": "One Ta lies on a 4-fold site of In, with 4 P at 2.40 to 2.41 Å.", "relaxation_energy_eV": {"HSE06": 0.15, "DD-r²SCAN": 0.15, "HISS": 0.19, "r²SCAN": 0.13}, "phonon_energy_meV": {"HSE06": 21, "DD-r²SCAN": 21, "HISS": 23, "r²SCAN": 20}, "Huang_Rhys_factor": {"HSE06": 6.5, "DD-r²SCAN": 6.5, "HISS": 7.7, "r²SCAN": 5.7}}, {"charge": 1, "net_spin_μB": 1, "structure_in_HSE06": "One Ta lies on a 4-fold site of In, with 4 P at 2.44 Å.", "relaxation_energy_eV": {"HSE06": 0.15, "DD-r²SCAN": 0.15, "HISS": 0.18, "r²SCAN": 0.13}, "phonon_energy_meV": {"HSE06": 21, "DD-r²SCAN": 21, "HISS": 23, "r²SCAN": 20}, "Huang_Rhys_factor": {"HSE06": 6.4, "DD-r²SCAN": 6.3, "HISS": 7.4, "r²SCAN": 5.6}}], "electron_capture": {"reaction": "Ta_In(+2) + e⁻ → Ta_In(+1)", "centre": "attractive", "energy_released_eV": {"HSE06": 0.8, "DD-r²SCAN": 0.9, "HISS": 1.16, "r²SCAN": 0.63}, "barrier_rests_on_an_extended_curve_in": "HSE06, DD-r²SCAN, HISS and r²SCAN", "barrier_on_the_curves_eV": {"HSE06": 0.74, "DD-r²SCAN": 0.93, "HISS": 1.38, "r²SCAN": 0.49}, "Marcus's_barrier_eV": {"HSE06": 0.71, "DD-r²SCAN": 0.97, "HISS": 1.28, "r²SCAN": 0.5}, "emitted_light_eV": {"HSE06": 0.65, "DD-r²SCAN": 0.76, "HISS": 0.97, "r²SCAN": 0.5}, "its_width_at_0_K_eV": {"HSE06": 0.14, "HISS": 0.16, "r²SCAN": 0.13}, "absorbed_light_that_frees_the_carrier_eV": {"HSE06": 0.95, "DD-r²SCAN": 1.05, "HISS": 1.34, "r²SCAN": 0.76}, "doubts_on_the_cross_section": "In HSE06 the capture releases over three times its relaxation energy, where one vibration gives far too little, and other routes usually take over. The coupling along the line is very weak, as it is where symmetry forbids it, so other vibrations, or a band just past the edge, may carry the capture. An attractive centre often captures much faster through its hydrogen-like states.", "direct_multiphonon_cross_section_at_300_K_cm²": {"HSE06": "under 1e-24", "DD-r²SCAN": "under 1e-24", "HISS": "under 1e-24", "r²SCAN": "under 1e-24"}, "in_HSE06": {"coupling_eV_per_u½Å": 0.0, "coupling_taken_at": "Ta_In(+1)", "Sommerfeld_factor_at_300_K": 7.3}}, "hole_capture": {"reaction": "Ta_In(+1) + h⁺ → Ta_In(+2)", "centre": "repulsive", "energy_released_eV": {"HSE06": 0.55, "DD-r²SCAN": 0.57, "HISS": 0.57, "r²SCAN": 0.4}, "barrier_on_the_curves_eV": {"HSE06": 0.27, "DD-r²SCAN": 0.32, "HISS": 0.21, "r²SCAN": 0.15}, "Marcus's_barrier_eV": {"HSE06": 0.26, "DD-r²SCAN": 0.31, "HISS": 0.2, "r²SCAN": 0.15}, "emitted_light_eV": {"HSE06": 0.4, "DD-r²SCAN": 0.43, "HISS": 0.39, "r²SCAN": 0.27}, "its_width_at_0_K_eV": {"HSE06": 0.14, "DD-r²SCAN": 0.14, "HISS": 0.16, "r²SCAN": 0.13}, "absorbed_light_that_frees_the_carrier_eV": {"HSE06": 0.7, "DD-r²SCAN": 0.72, "HISS": 0.76, "r²SCAN": 0.53}, "doubts_on_the_cross_section": "In HSE06 the capture releases over three times its relaxation energy, where one vibration gives far too little, and other routes usually take over. The coupling along the line is very weak, as it is where symmetry forbids it, so other vibrations, or a band just past the edge, may carry the capture. The coupling is that of one of several orbitals of nearly the same energy, so the carrier's own may differ.", "direct_multiphonon_cross_section_at_300_K_cm²": {"HSE06": 1.9e-22, "DD-r²SCAN": 6.3e-23, "HISS": 6.9e-22, "r²SCAN": 3.6e-21}, "its_range_among_the_hybrids_in_decades": 1.0, "in_HSE06": {"coupling_eV_per_u½Å": 0.0002, "coupling_taken_at": "Ta_In(+2)", "Sommerfeld_factor_at_300_K": 0.081, "coefficient_at_300_K_cm³_per_s": 2.8e-15, "cross_section_cm²": {"150 K": 7.3e-24, "450 K": 1.4e-21}, "its_activation_energy_near_300_K_eV": 0.13}}, "agreement_between_methods": {"the_level_lies": {"in the gap's lower half": "HSE06, DD-r²SCAN, HISS and r²SCAN"}, "the_lower_barrier_on_the_curves_is": {"the hole's": "HSE06, DD-r²SCAN, HISS and r²SCAN"}, "the_electron's_capture_is": {"inverted": "HSE06, DD-r²SCAN, HISS and r²SCAN"}, "the_hole's_capture_is": {"inverted": "HSE06, DD-r²SCAN, HISS and r²SCAN"}, "range_of_λ_among_the_hybrids_as_percent_of_its_mean": 23}, "atoms_in_HSE06": {"orbital_that_takes_the_carrier": "By Löwdin's projections at x = 0.5 and one k-point, which can make like atoms differ, it has 62% on Ta1 (mostly d), and 2% on the half of the atoms that is furthest from the defect.", "bonds_and_near_distances_that_change_most_Å_from_+2_to_+1": ["In6–P1 2.663 → 2.609", "In5–P1 2.663 → 2.609", "In2–P2 2.660 → 2.608", "In1–P3 2.660 → 2.608", "In3–P4 2.658 → 2.607", "In4–P2 2.659 → 2.608"], "columns": "atom | place at x = 0, in Å from the defect's middle | move to x = 1, in Å | moments at x = 0 and 1, in μB | Bader charges likewise", "nearest_atoms": ["Ta1 | 0.00 0.00 0.00 | 0.00 0.00 0.00 | 0.00 0.69 | 1.75 1.62", "P1 | -1.39 1.39 -1.39 | -0.01 0.04 -0.01 | 0.00 0.02 | -1.09 -1.09", "P2 | -1.40 -1.39 1.39 | -0.01 -0.04 0.01 | 0.00 0.02 | -1.09 -1.09", "P3 | 1.39 -1.39 -1.40 | 0.01 -0.04 -0.01 | 0.00 0.02 | -1.09 -1.09", "P4 | 1.39 1.40 1.39 | 0.01 0.04 0.01 | 0.00 0.02 | -1.09 -1.09", "In1 | 2.97 -2.97 0.04 | -0.01 0.01 -0.03 | 0.00 0.02 | 0.99 0.98", "In2 | 0.04 -2.97 2.97 | -0.03 0.01 -0.01 | 0.00 0.02 | 0.99 0.98", "In3 | -0.05 2.98 2.97 | 0.03 -0.01 -0.01 | 0.00 0.02 | 0.99 0.98", "In4 | -2.98 -2.97 -0.05 | 0.02 0.01 0.03 | 0.00 0.02 | 0.99 0.98", "In5 | 0.04 2.98 -2.98 | -0.03 -0.01 0.01 | 0.00 0.02 | 0.99 0.98", "In6 | -2.98 2.98 0.04 | 0.01 -0.01 -0.03 | 0.00 0.02 | 0.99 0.98", "In7 | -2.98 -0.04 -2.98 | 0.02 0.02 0.02 | 0.00 0.00 | 0.99 0.99"]}, "curves_in_HSE06": {"columns": "x | Q in u½Å | the cell's energy in eV above its own minimum, of Ta_In(+2) | of Ta_In(+1). Brackets mark a point that the curve leaves out, as one charge's electrons are changing their state there or before it, and a dash one that wasn't obtained.", "points": ["-4.81 | -7.29 | 2.593 | –", "-3.49 | -5.29 | 1.393 | –", "-2.26 | -3.42 | 0.593 | (1.175)", "-1.07 | -1.62 | 0.136 | 0.511", "0.00 | 0.00 | 0.000 | 0.122", "0.25 | 0.38 | 0.008 | 0.069", "0.50 | 0.76 | 0.030 | 0.031", "0.75 | 1.14 | 0.069 | 0.008", "1.00 | 1.51 | 0.123 | 0.000", "2.06 | 3.12 | 0.533 | 0.146", "3.14 | 4.75 | 1.266 | 0.612", "4.20 | 6.36 | 2.321 | 1.414", "5.28 | 7.99 | 3.763 | 2.616"]}, "host_crystal": {"primitive_cell_Å": ["2.9534 -2.9534 0.0000", "-2.9534 0.0000 -2.9533", "2.9534 2.9534 0.0000"], "supercell_matrix": [[-3, -6, -3], [-3, 0, 3], [-3, 0, -3]], "nearest_image_Å": 17.7, "means_over_directions_in_r²SCAN": {"optical_permittivity": 9.74, "static_permittivity": 12.7, "mean_longitudinal_optical_phonon_meV": 42}, "masses_of_one_band_and_valley_in_HSE06": {"electron": {"density_of_states": 0.081, "harmonic_mean": 0.081}, "hole": {"density_of_states": 0.68, "harmonic_mean": 0.17}}}, "notes_on_the_results": {"notes_with_values_in_HSE06_unless_they_name_another_method": ["In DD-r²SCAN the carrier changes its orbital on the defect between the minima. The curves keep to one orbital, so barriers beyond that change are less sure.", "In this host bonds that should be equal can come out slightly unequal. "]}, "run_times": ["HSE06 relaxation and search for lower electronic states in our DFT code, 3 runs (216 atoms): 30 to 102 s each on one H100.", "HSE06 in our DFT code: both charges' relaxations, the points of both curves, and the searches for lower electronic states (216 atoms): 417 s on one H100.", "HSE06 relaxation of the perfect supercell, and band edges in the primitive cell, in our DFT code (216 atoms): 16 s on one H200.", "HSE06 electron–phonon couplings with the band edges in our DFT code (216 atoms): 255 s on one H100.", "DD-r²SCAN in our DFT code: both charges' relaxations, the points of both curves, and the searches for lower electronic states (216 atoms): 701 s on one H100.", "DD-r²SCAN relaxation of the perfect supercell, and band edges in the primitive cell, in our DFT code (216 atoms): 21 s on one H200.", "HISS in our DFT code: both charges' relaxations, the points of both curves, and the searches for lower electronic states (216 atoms): 444 s on one H100.", "HISS relaxation of the perfect supercell, and band edges in the primitive cell, in our DFT code (216 atoms): 27 s on one H200.", "r²SCAN in our DFT code: both charges' relaxations, the points of both curves, and the searches for lower electronic states (216 atoms): 4,028 s on 32 vCPUs (Intel Xeon).", "r²SCAN relaxation of the perfect supercell, and band edges in the primitive cell, in our DFT code (216 atoms): 27 s on 32 vCPUs (AMD EPYC)."]}